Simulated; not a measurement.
{"step": "cyclo[CH2CH2CH2CH2CH2CH2CHCH]* → cyclo[CH2CH2CH2CHCH2CH2CHCH]* + H*", "face": "Ir(100)", "about": "Part of a network of reactions for the thermal atomic layer deposition of Ir on itself. The slab was cut from the crystal at rev-vdW-DF2's lattice (a = 3.859 Å), and is 7.7 Å thick, with its lowest 60% of atoms held. In rev-vdW-DF2 its surface energy is 22% above that of the lowest face that was tried, (111). In rev-vdW-DF2's tests of this slab with Cl, CO and an adatom, a finer k-mesh than the energies' moved an energy of adsorption by up to 0.009 eV (0.5%), a wider cell (where the site was the same) by 0.02 eV (0.9%), and more held layers by 0.06 eV (3.3%), where the percentages are of those energies' mean size. This face is as it was cut. A real clean Ir(100) takes on a denser, nearly hexagonal top layer, which many adsorbates undo, and which wasn't calculated.", "method": "Plane-wave PAW DFT in our DFT code. rev-vdW-DF2 made the structures and vibrations, from starts that learned potentials proposed, and r²SCAN+rVV10, optB88-vdW and RPBE are single points on those structures. optB88-vdW is close kin to rev-vdW-DF2, so their agreement shows little, and RPBE has no dispersion, so it binds large fragments too weakly. A star marks what is adsorbed. Each fragment is alone in its cell on a clean face, where a film that grows is crowded and rough. Energies are electronic, with no zero-point energy unless they say so. The slab is Ir80, with its lowest 48 atoms held, in a cell of 1.19 nm² by 25 Å, with a dipole correction. Its k-mesh is 2×2 shifted for structures and 3×3 shifted for energies, which are extrapolated from a Gaussian smearing of 0.2 eV. Each energy had a search for lower electronic states. rev-vdW-DF2's also tested for a magnet, and the other methods have spin only where it found one. Wavenumbers are with the slab held still, so by the reduced mass the stretch of a bond to one of its atoms is too low, by up to about half where that atom is much the lighter. Reactants and products are each at their lowest found, and apart, from runs that aren't among those timed here. Free molecules and solids were relaxed in rev-vdW-DF2 too, in cells and meshes of their own, and each method has one cutoff for them and the slab. Atoms count as bonded within 1.22 times the sum of their covalent radii plus 0.1 Å, and hollows of different stacking aren't told apart.", "search": "The learned potential PET-MAD began 18 scans and 40 guesses with the bonds half made, and refined the lowest, which it also tried at 24 other places. Another learned potential climbed from 32 copies of the lowest tops. DFT tried 4 of the lowest paths, and a lower one may exist. Moves between sites and conformers are taken to be faster than the step. One calculator jumped between all these structures, which is the likely cause of any warning on its trajectory's energy.", "known_errors": ["Against 15 barriers of small molecules on Ru, Rh, Ir and NiAl, derived from measurements (three are those of functionals that match molecular beams, one of them RPBE), the mean absolute error was 0.41 eV (46% of the mean size) in rev-vdW-DF2, 0.50 (55%) in r²SCAN+rVV10, 0.35 (39%) in optB88-vdW and 0.16 (18%) in RPBE. On average rev-vdW-DF2 put the 7 from the gas 0.56 eV (77%) too low, the 5 splittings on the surface 0.29 eV (31%) too low and the 3 recombinations 0.28 eV (22%) too high. In rev-vdW-DF2, 29 differences between them of over 0.2 eV (0.87 on average) were 58% off, and 86% had the right sign. So rev-vdW-DF2 missed our pass mark (0.2 eV and 25%, with differences under 50% off and 85% right in sign). RPBE met it. Trends between faces are barely tested. No measured case had a halogen, a precursor or a large ligand, or was on Mo or a silicide.", "A random 162 steps were searched again on PET-MAD alone, about three times as hard and from another seed. In rev-vdW-DF2 its top was over 0.1 eV lower (about 14% of a typical barrier) in 24, and that much higher in 11. Only 10 of the lower ones were converged saddles that lead to the products, and those were at most 0.5 eV lower.", "As a test of the program alone, VASP made r²SCAN+rVV10 single points on the same structures for 1099 steps of smaller fragments without spin. Its barriers differed from our DFT code's by a mean 0.004 eV (0.6% of their mean size), and by at most 0.03."], "outcome": "The top is a saddle that was converged on DFT's forces, with a negative curvature along its mode. DFT relaxations from its two sides gave the structures before and after it. Those could stop at 0.05 eV/Å, so either may be a shelf and no true minimum.", "top_above_the_reactants_eV": {"rev-vdW-DF2": 0.62, "r²SCAN+rVV10": 0.53, "optB88-vdW": 0.73, "RPBE": 1.21, "range": "0.68 eV, 88% of their mean size (0.20 eV without RPBE)"}, "top_above_the_free_molecule_eV": {"rev-vdW-DF2": -1.43, "r²SCAN+rVV10": -1.86, "optB88-vdW": -1.3, "RPBE": 0.61, "range": "2.47 eV, 190% of their mean size (0.56 eV without RPBE)", "signs": "differ, but only by RPBE's"}, "reaction_energy_eV": {"rev-vdW-DF2": -0.2, "r²SCAN+rVV10": -0.37, "optB88-vdW": -0.1, "RPBE": 0.45, "range": "0.82 eV, 293% of their mean size (0.27 eV without RPBE)", "signs": "differ, but only by RPBE's"}, "rates": {"about": "By transition-state theory, at kT/h over the highest in free energy of the top and the two sides, with no tunnelling, diffusion or count of equivalent paths. Where two fragments meet, a constant is per site, and is to be multiplied by both coverages. The adsorbate's atoms vibrate harmonically on a rigid slab, with imaginary modes and those under 50 cm⁻¹ raised to that, which understates the entropy of what is loosely bound.", "°C": [200, 300, 400], "forward": {"rev-vdW-DF2_zero_point_change_to_the_top_eV": -0.2, "rev-vdW-DF2_prefactor_over_the_top_at_300_°C_per_s": "9.1e+11", "log10_rate_constant_per_s": {"rev-vdW-DF2": [7.5, 8.3, 8.9], "r²SCAN+rVV10": [8.4, 9.1, 9.6], "optB88-vdW": [6.2, 7.3, 8.0], "RPBE": [1.1, 3.0, 4.4], "range": [7.3, 6.1, 5.2], "range_without_RPBE": [2.2, 1.8, 1.6]}}, "backward": {"rev-vdW-DF2_zero_point_change_to_the_top_eV": 0.0, "rev-vdW-DF2_prefactor_over_the_top_at_300_°C_per_s": "1.0e+13", "log10_rate_constant_per_s": {"rev-vdW-DF2": [4.3, 5.9, 7.0], "r²SCAN+rVV10": [3.4, 5.2, 6.4], "optB88-vdW": [4.1, 5.7, 6.8], "RPBE": [4.9, 6.3, 7.4], "range": [1.5, 1.1, 1.0], "range_without_RPBE": [0.9, 0.7, 0.6]}}, "from_the_gas": {"about": "Of an ideal gas that is trapped at every collision, and then either leaves or takes this step, on 15 sites a nm².", "collisions_per_site_and_s_at_10_Pa": [7700.0, 7000.0, 6400.0], "log10_chance_per_collision": {"rev-vdW-DF2": [0.0, 0.0, 0.0], "r²SCAN+rVV10": [0.0, 0.0, 0.0], "optB88-vdW": [0.0, 0.0, 0.0], "RPBE": [-10.9, -10.0, -9.3], "range": [10.9, 10.0, 9.3], "range_without_RPBE": [0.0, 0.0, 0.0]}}}, "in_rev-vdW-DF2": {"apart": {"cyclo[CH2CH2CH2CH2CH2CH2CHCH]*": "C to 1 Ir (×2)", "cyclo[CH2CH2CH2CHCH2CH2CHCH]*": "C to 1 Ir (×3); H to 1 Ir", "H*": "H to 2 Ir"}, "along_the_path": {"before": {"eV_against_the_top_on_the_structures_mesh": -0.38, "parting_C14–H15_Å": 1.15, "bonded": "C to 1 Ir (×2); H to 1 Ir"}, "top": {"eV_against_the_top_on_the_structures_mesh": 0.0, "parting_C14–H15_Å": 1.52, "bonded": "C to 1 Ir (×3); H to 1 Ir (×2)"}, "after": {"eV_against_the_top_on_the_structures_mesh": -0.21, "parting_C14–H15_Å": 2.08, "bonded": "C to 1 Ir (×3); H to 1 Ir; H to 2 Ir"}}, "at_the_top": {"bonds_to_the_slab_Å": {"C1–Ir(s)": [2.17], "C3–Ir(s)": [2.18], "H9–Ir(s)": [1.97], "C14–Ir(s)": [2.34], "H15–Ir(s)": [1.69]}, "own_bonds_Å": {"C1–C3": 1.51, "C3–C5": 1.53, "C5–C8": 1.52, "C8–C11": 1.53, "C11–C14": 1.53, "C14–C17": 1.53, "C1–C20": 1.53, "C17–C20": 1.53}, "bader_charge_e": -0.02, "bader_charges_e": {"C1": -0.11, "C3": -0.11, "C5": 0.05, "C8": 0.03, "C11": 0.05, "C14": -0.12, "C17": 0.04, "C20": 0.04}, "work_function_eV": {"clean": 5.81, "with_it": 4.58}, "d_band_centre_of_the_bonded_atoms_when_clean_eV": -2.02, "largest_move_of_a_slab_atom_Å": 0.12, "wavenumbers_cm-1": "815i 81 86 110 167 201 229 244 305 322 342 383 402 485 511 569 603 618 699 761 783 810 818 858 885 939 959 964 1008 1022 1035 1073 1108 1113 1129 1179 1191 1230 1238 1249 1261 1268 1295 1321 1330 1335 1346 1356 1396 1401 1408 1428 1804 2457 2781 2857 2868 2874 2877 2903 2925 2942 2952 2957 2964 2968", "structure_Å": "C1 0.00 0.00 2.14; H2 0.13 1.10 2.13; C3 -1.48 -0.28 2.15; H4 -2.01 0.67 2.32; C5 -2.07 -1.30 3.13; H6 -1.75 -0.99 4.15; H7 -3.16 -1.15 3.11; C8 -1.82 -2.80 2.99; H9 -2.20 -3.11 1.96; H10 -2.54 -3.31 3.65; C11 -0.46 -3.45 3.22; H12 -0.62 -4.53 3.07; H13 -0.20 -3.31 4.29; C14 0.78 -3.04 2.43; H15 0.43 -2.08 1.30; H16 1.44 -3.91 2.35; C17 1.61 -1.91 3.03; H18 1.99 -2.26 4.00; H19 2.49 -1.75 2.38; C20 0.90 -0.56 3.24; H21 1.69 0.18 3.43; H22 0.30 -0.61 4.17; Ir(s) 0.58 -0.43 0.09; Ir(s) -2.12 -0.47 0.08; Ir(s) -2.17 -3.24 0.00; Ir(s) 0.60 -3.26 0.11"}}, "notes": ["No barrier was sought between the gas and its adsorbed state."], "run_times": ["a search for a fragment's poses with the learned potential PET-MAD (102 atoms): 617 s on 16 vCPUs (AMD EPYC).", "a search for a step's saddles with the learned potential PET-MAD (102 atoms): 2,231 s on 16 vCPUs (Intel Xeon).", "rev-vdW-DF2 search for a saddle and its ends in our DFT code, with the learned potential PET-MAD choosing the steps, 2 runs (102 atoms): 928 to 2,639 s each on 16 vCPUs (Intel Xeon).", "rev-vdW-DF2 relaxation of a slab in our DFT code (80 atoms): 58 s on 16 vCPUs (Intel Xeon).", "rev-vdW-DF2 single point on a slab in our DFT code, with a search for lower electronic states, 3 runs (80 to 102 atoms): 29 to 641 s each on 16 vCPUs (AMD EPYC, Intel Xeon).", "r²SCAN+rVV10 single point on a slab in our DFT code, with a search for lower electronic states, 2 runs (80 to 102 atoms): 193 to 483 s each on 16 vCPUs (AMD EPYC, Intel Xeon).", "optB88-vdW single point on a slab in our DFT code, with a search for lower electronic states, 2 runs (80 to 102 atoms): 49 to 162 s each on 16 vCPUs (AMD EPYC, Intel Xeon).", "RPBE single point on a slab in our DFT code, with a search for lower electronic states, 2 runs (80 to 102 atoms): 56 to 99 s each on 16 vCPUs (AMD EPYC).", "searches for saddles and their ends with a learned potential, and not DFT (102 atoms): 26 s on one shared H100.", "rev-vdW-DF2 force constants of an adsorbate by finite differences in our DFT code, 4 runs (102 atoms): 1,134 to 2,426 s each on 16 vCPUs (AMD EPYC, Intel Xeon)."]}